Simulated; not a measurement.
{"formula": "La3Cu3Bi4", "space_group": "I-43d", "property": "point defect", "of": {"defect": "Sn on Bi's site"}, "method": {"name": "r²SCAN+rVV10 supercell at one k-point, searched from several starting structures in PBEsol, corrected for its size, and set against HSE06's band edges", "program": "VASP 6.6.1, with our DFT code for the band edges and the permittivity, and pydefect 0.10.1 for the correction", "known_error": "Twenty-four acceptors' levels were 0.26 eV from measured ones on average, and mostly too deep; formation energies were 0.5 eV off for Schottky and Frenkel pairs, nearly all in halides, and a like calculation of neutral oxygen vacancies was 0.8 eV off."}, "notes": ["The remaining notes are on the crystal's structure and ground state.", "The ground state's band edges weren't searched for again with spin–orbit coupling, so its gap with that may be too wide. The ground state's two gaps alone don't show whether spin–orbit coupling has inverted the bands.", "With spin–orbit coupling a gap in r²SCAN+rVV10 is usually too narrow, unless the bands are inverted, so it needn't be nearer the real one than the gap without."], "caution": "Some of these results are doubtful; see the notes after them.", "structure": {"cell": {"a": 10.024}, "sites": [["La", "12a", 0.375, 0, 0.25], ["Cu", "12b", 0.875, 0, 0.25], ["Bi", "16c", 0.0805, 0.0805, 0.0805]], "relaxed_in": "r²SCAN+rVV10", "starting_structure": "a calculated one from the Materials Project"}, "values": {"host_band_gap_eV": 0.54, "stable_charges": [0, -1], "transition_levels": [{"charges": "0/-1", "above_valence_band_eV": 0.1, "below_conduction_band_eV": 0.44, "kind": "probably a shallow acceptor"}], "formation_energy_with_fermi_level_at_valence_band_top_eV": {"0": 0.62, "-1": 0.72}, "formation_energy_with_fermi_level_in_mid_gap_eV": 0.45, "growth_for_these_energies": {"favours_the_defect": "most", "chemical_potentials_from_elements_at_0_K_eV": {"Sn": -0.09, "Bi": -0.05}, "in_equilibrium_with": ["the phases into which the crystal would decompose, in its place", "elemental Cu", "solid LaBi₂ from our own calculations", "solid LaBi from the Materials Project", "solid LaCu₉Sn₄ (structure by analogy)"]}, "unpaired_electrons": {"0": 1, "-1": 0}}, "ground_state": {"method": "r²SCAN+rVV10", "program": "our DFT code", "energy_above_hull_meV_per_atom": 8, "magnetic_order": "none"}, "notes_on_the_results": {"notes": ["Charges from +1 to −1 were calculated, in a supercell of 60 atoms whose images lie 10.0 Å apart. There, at one mean-value k-point, away from Γ, VASP relaxed eight defect structures with PBEsol, and then, with r²SCAN+rVV10, the best at each charge that the defect held. A relaxation stops, often at its first step in the second functional, once it is predicted to gain under 4 meV more in the first or 8 meV in the second, and that gain is counted. One that runs out of steps may have up to 50 meV left. The size correction (after Kumagai and Oba) uses a static permittivity of 28, from our DFT code's perturbation theory with r²SCAN. That functional gives this crystal a direct gap of only 0.49 eV, so the permittivity is a rough one, from a coarse k-mesh that avoids the points of high symmetry.", "Aligned by the mean electrostatic potential, HSE06's valence-band top lies 0.10 eV below r²SCAN+rVV10's, and its conduction-band bottom level with r²SCAN+rVV10's, whose gap is 0.43 eV with the supercell's settings. These values leave out spin–orbit coupling, which narrows the ground state's gap by 0.21 eV. Unless it is said below, a deep level stays put while those edges move, so its depth changes by that edge's shift.", "At a charge of 0 the hole has a wide orbital made of the band's own states, so that hole's energy is counted from the valence-band top, and moves with it from r²SCAN to HSE06.", "At a charge of −1, it has 3 Cu at 2.70 to 2.73 Å and 6 La at 3.40 to 3.46 Å, where Bi had 3 Cu at 2.79 Å and 6 La at 3.44 to 3.50 Å. At a charge of 0, with one unpaired electron, it has 3 Cu at 2.68 to 2.72 Å and 6 La at 3.37 to 3.55 Å, where Bi had 3 Cu at 2.79 Å and 6 La at 3.44 to 3.50 Å.", "These energies put the crystal 8 meV per atom above its competing phases of other formulas, which is within the functional's error, so it is taken as level with them, which narrows the chemical potentials' range or fixes them.", "Much of the conduction-band bottom lies on La, whose 4f levels r²SCAN+rVV10 misplaces, so the defect's levels are less sure than usual.", "These further numbers aren't settled. A state at a charge of +1 isn't counted, since a carrier is too loosely held for this method to be trusted on its energy. If it is counted, then by r²SCAN+rVV10's own states, at +1, 0 and −1, (+1/0) lies 0.00 eV above the valence-band top. A carrier in a wide orbital is counted from its band edge there, and moves with it from r²SCAN to HSE06. The energy of so spread a hole depends on the cell. At its one k-point, the perfect crystal's highest filled level lies 0.14 eV below the valence-band top.", "The level (0/−1) is probably shallow, since nearly all of its depth is the correction for the cell's size. Only the nearest neighbours are listed, so longer bonds may be left out.", "The remaining notes are on the crystal's structure and ground state.", "In r²SCAN+rVV10, a gap as narrow as this crystal's is often half the real one, or less."]}, "run_times": {"this_property": ["Our DFT code, r²SCAN single point, 2 runs (20 atoms): 20 s (3×3×3 k-mesh) and 39 s (5×5×5 k-mesh) on 4 vCPUs (AMD EPYC).", "Our DFT code, r²SCAN single point with band energies (20 atoms, 4×4×4 k-mesh, bands at 20 k-points): 22 s on 16 vCPUs (AMD EPYC).", "Our DFT code, r²SCAN single point with band energies, 2 runs (20 atoms): 52 s (4×4×4 k-mesh, bands at 9 k-points) and 57 s (32 k-points, bands at 4 k-points) on 4 vCPUs.", "Our DFT code, HSE06 single point with band energies (20 atoms, 3×3×3 k-mesh, bands at 1 k-point): 3.3 min on 16 vCPUs (AMD EPYC).", "Our DFT code, r²SCAN DFPT permittivity and Born charges with their ground state (20 atoms, 3×3×3 k-mesh): 76 s on one H100 GPU.", "Our DFT code, r²SCAN DFPT Γ-point phonons with their ground state (20 atoms, 3×3×3 k-mesh): 2.3 min on one H100 GPU.", "pydefect, finite-size charge corrections, 8 runs: 2 s each on 4 vCPUs (AMD EPYC), summing to 16 s.", "Its runs, timed or not, include those on the perfect crystal, and any on an element, but not those behind its hull of competing phases."]}}